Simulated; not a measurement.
{"property": "core-level binding energies and their shifts (XPS)", "surface": "bare Cu₂O(111)", "species": "HCl (hydrogen chloride), after a reaction on the surface. It is split into Cl (bonded to the surface's Cu) and H (bonded to the surface's O). Within the adsorbate 1 Cl–H bond opened.", "structure_from": "r²SCAN+rVV10 in our DFT code relaxed it, after a search with a learned potential. That search was for the whole adsorbate and met this product on the way, so other products may lie lower, and the barrier to it wasn't calculated.", "series": ["Core levels of the products of the adsorption of the hydrides of Si, P, S and Cl on bare Cu₂O(111), changing the element", "Core levels of the products of the adsorption of the hydrogen halides on bare Cu₂O(111), changing the halogen", "Core levels of the products of the adsorption of chlorinating gases on bare Cu₂O(111), changing the gas", "Core levels of the products of the adsorption of HCl on bare oxides, changing the oxide"], "slab": "The slab was cut from the bulk crystal, with 4 trilayers, of which the lowest 2 are held. Its back is bare and relaxed. Here its cell has 32 O, 64 Cu, Cl and H in all, on 1.24 nm², which makes 0.81 of the added species per nm². This is the stoichiometric face, whose singly bonded Cu have sunk sideways, 1.6 Å from their sites, and move easily. A face without them may be more stable, and wasn't tried. The clean face is metastable, as a rearranged form of a slab of 96 atoms lies about 0.1 eV lower in r²SCAN+rVV10.", "definition": "A binding energy is the energy that takes one electron out of that atom's core shell, with the other electrons relaxed and the nuclei held, as in the main line of an X-ray photoelectron spectrum (XPS). It counts from the clean face's vacuum level, with the substrate's own lines held where they are on the clean face, as spectra are aligned in practice. A measured spectrum counts from the sample's Fermi level, and so lies several eV lower, so it's the distances between the lines here, the substrate's included, that compare with one. A shift is this line less the other, so that a positive one is a higher binding energy. Its initial-state part is the change in the depth of the shell's Kohn–Sham level without a hole, and its final-state part is the rest, which is negative where the hole is better screened. Satellites, multiplets and vibrations are left out.", "method": "Plane-wave PAW DFT in VASP 6.6.1, in r²SCAN, HSE06 and PBEsol, all on that one structure, with a cutoff of 450 eV, real-space projectors, Gaussian smearing of 0.05 eV, the Γ point, and the Coulomb kernel cut off across the vacuum. The PAW files are O, Cu, Cl_GW and H. Each energy is the difference of two self-consistent total energies, with and without the hole (ΔSCF). The hole is spherical and has no spin, and the rest of the core is frozen. The runs have no spin. The electron leaves the slab. Our own classical correction turns the thin slab, with a hole in every cell, into a thick solid with one hole. It treats the hole as a charge in a layered dielectric (after Komsa and Pasquarello, Phys. Rev. Lett. 110, 095505, 2013), whose permittivity is the slab's own answer to a field in r²SCAN. With a hole the bands' fillings are held, with few or no empty bands, so VASP's warnings of too few bands and of their order are expected. The energy is minimised until a step gains under 3 meV, or for at most 16 steps (twice, if those still gain over 30), in PBEsol from the ground state's orbitals, and then in each other functional from the last one's. That aims at the state which grows out of the ground state, though where the hole pulls an empty level down, electrons can drift into it. Charges are Bader's, from critic2, and count the hole's own. They're only a rough guide to a shift, since a hole makes its atom's basin swell, and the border between two atoms of one element moves easily. So a species' gain of Bader electrons overstates what the hole draws from the slab, most of all where its atom is bonded to the surface. A bond here is a distance within about 0.4 Å of the sum of two covalent radii.", "scale": "The calculation gives only differences, so each functional is made to match one measured line of each element, which no shift depends on: Cl 2p3/2 at 207.39 eV in HCl gas (as given by Beach, 1985); Cu 2p3/2 at 932.7 eV from the Fermi level in copper (as given by the X-Ray Data Booklet), with HSE06 made to match r²SCAN on Cu(hfac)(vtms) gas instead; O 1s at 539.9 eV in H2O gas (as given by Ozaki et al., 2016). ", "known_errors": "Our lab check was on OH, water and small molecules on oxides, half of them on TiO₂. r²SCAN missed 14 measured shifts between two lines of one element in one sample by 0.30 eV on average, or 11% of their mean size (HSE06 by 0.31 eV and PBEsol by 0.29 eV), and by 1.1 at most, and had the right sign in 14 of the 14 of 0.2 eV or more. It missed 4 distances between lines of unlike elements by 0.34 eV on average, or 0.16% (HSE06 by 0.26 eV and PBEsol by 0.53 eV), and by 0.5 at most. That met our own marks. It had no case like this one, with such a species on this sort of substrate, so these values' errors may be larger. A transition metal's own line in a compound is less sure: r²SCAN missed 6 measured shifts of Ti, Cr, Fe and Co between gases by 0.45 eV on average, or 18% (HSE06 by 0.30 eV). The scale of Cu is set in a metallic crystal, and carries over to other materials less well. On such scales r²SCAN's binding energies of gases were off from measurements by -0.1 to +0.1 eV for Sn, -1.2 to -0.3 eV for Ti, -1.1 to -0.3 eV for Cr, +0.3 to +0.4 eV for Fe and +0.2 to +0.9 eV for Co (at most 0.3%), and no other element was tested. A distance between such a line and another element's has that error too, and shifts between like compounds should be surer. On the molecules by which we chose the PAW files, r²SCAN's shifts differed on average from those of all-electron PySCF, whose whole core relaxes, by 0.09 eV for Cl (3%; 7 molecules; 0.03 eV in the final-state part alone), 0.09 eV for Cu (16%; 3 molecules; 0.10 eV in the final-state part alone) and 0.03 eV for O (2%; 8 molecules; 0.05 eV in the final-state part alone). In tests on a few insulators and semiconductors, a line moved by 0.03 eV on average and 0.16 at most with the holes twice as far apart, at the same coverage (21 holes, in PBEsol); by 0.03 eV on average and 0.10 at most with a thicker slab (9 holes, in PBEsol); by 0.01 eV on average and 0.08 at most with a finer k-mesh (15 holes, in PBEsol); by 0.03 eV on average and 0.13 at most with a cutoff of 600 eV and exact projectors (9 holes, in r²SCAN). Between our thin slabs of one compound, the distance of the substrate's own lines from each other varies by up to about 0.4 eV (0.7 in SrTiO₃). No shift of a surface species from a free molecule was checked against measurements, and such a one also has the error of the face's vacuum level. The lines are for this coverage, and include the field of the species in the other cells. In three PBEsol tests outside metals, a quarter of the coverage moved a line by 0.14 to 0.37 eV, or 14 to 27% of the species' change to the vacuum level. A line also depends on its structure: bonds 0.02 Å shorter moved one molecule's Hf 4f by 0.22 eV.", "substrate": {"about": "Its own lines are of a hole on one atom near the clean slab's middle, which is only 4 Å under its outermost atoms, moved by their initial-state shifts to the mean of that element's atoms there.", "binding_energy_eV": {"Cu 2p3/2": {"r²SCAN": 937.39, "HSE06": 937.46, "PBEsol": 937.4}, "O 1s": {"r²SCAN": 535.73, "HSE06": 535.67, "PBEsol": 536.01}}, "standard_deviation_of_those_atoms'_levels_in_r²SCAN_eV": {"Cu": 0.1, "O": 0.0}, "electronic_permittivity_in_the_slab's_middle_in_r²SCAN": 10.2, "change_of_the_vacuum_level_from_the_clean_face's_in_r²SCAN_eV": 0.09}, "lines": [{"line": "Cl 2p3/2", "atom": "Cl1", "which_is": "Cl, bonded to Cu of the surface", "atoms_like_it_with_itself": 1, "bond_lengths_ang": {"surface Cu": [2.1]}, "height_over_the_clean_face's_outermost_heavy_atom_ang": 1.4, "binding_energy_eV": {"r²SCAN": 203.06, "HSE06": 202.99, "PBEsol": 203.17}, "shifts": [{"from": "free HCl's Cl bonded to H", "eV": {"r²SCAN": -4.33, "HSE06": -4.4, "PBEsol": -4.22}, "initial-state_part_in_r²SCAN_eV": -1.0, "final-state_part_in_r²SCAN_eV": -3.33}], "in_r²SCAN": {"bader_charge_without_and_with_the_hole_e": [-0.6, 0.05], "species'_gain_of_bader_electrons_with_the_hole": 0.36, "correction_for_the_hole's_images_already_included_eV": 2.43}}, {"line": "Cu 2p3/2", "atom": "Cu2", "which_is": "surface Cu bonded to O, and to Cl of the species", "atoms_like_it_with_itself": 1, "bond_lengths_ang": {"O": [1.85], "species Cl": [2.1]}, "height_over_the_clean_face's_outermost_heavy_atom_ang": -0.6, "binding_energy_eV": {"r²SCAN": 937.62, "HSE06": 937.66, "PBEsol": 937.63}, "shifts": [{"from": "the substrate's own line", "eV": {"r²SCAN": 0.23, "HSE06": 0.2, "PBEsol": 0.24}, "initial-state_part_in_r²SCAN_eV": -0.13, "final-state_part_in_r²SCAN_eV": 0.36}], "in_r²SCAN": {"bader_charge_without_and_with_the_hole_e": [0.49, 1.05], "correction_for_the_hole's_images_already_included_eV": 2.16}}, {"line": "O 1s", "atom": "O3", "which_is": "surface O bonded to H and 3 Cu", "atoms_like_it_with_itself": 1, "bond_lengths_ang": {"H": [0.97], "Cu": [1.85, 1.93, 1.94]}, "height_over_the_clean_face's_outermost_heavy_atom_ang": -0.1, "binding_energy_eV": {"r²SCAN": 537.93, "HSE06": 537.92, "PBEsol": 538.03}, "shifts": [{"from": "the substrate's own line", "eV": {"r²SCAN": 2.2, "HSE06": 2.25, "PBEsol": 2.02}, "initial-state_part_in_r²SCAN_eV": 1.05, "final-state_part_in_r²SCAN_eV": 1.15}], "in_r²SCAN": {"bader_charge_without_and_with_the_hole_e": [-1.23, -0.85], "correction_for_the_hole's_images_already_included_eV": 2.19}}], "agreement_of_the_functionals": {"shifts_whose_sign_they_agree_on": 3, "shifts_whose_sign_they_disagree_on": 0, "their_mean_span": "0.15 eV, or 7% of the shifts' mean size"}, "clean_face's_top_atoms'_binding_energies_in_r²SCAN_eV": ["O bonded to 3 Cu, 0.0 Å deep: 535.11", "Cu bonded to 2 O, 0.7 Å deep: 937.66", "O bonded to 4 Cu, 1.1 Å deep: 536.13", "Cu bonded to O, 1.2 Å deep: 937.54", "O bonded to 4 Cu, 2.5 Å deep: 535.58"], "structure": {"about": "In Å, with z along the outward normal. The atoms with lines are numbered, and the rest of the species and the slab's nearest atoms follow.", "cell_ang": [[11.965, 0.0, 0.0], [-5.982, 10.362, 0.0], [0.0, 0.0, 20.0]], "atoms": ["Cl1 0.00 0.00 0.00", "Cu2 0.45 0.45 -2.00", "O3 -2.60 -0.98 -1.49", "H -2.40 -0.90 -0.54", "O 0.86 0.63 -3.80", "Cu -3.97 -2.11 -2.02", "Cu -2.27 0.75 -2.27", "Cu -1.00 -1.74 -2.26", "Cu -0.71 -0.15 -4.44", "Cu -0.54 3.13 -2.07", "Cu 2.44 2.71 -1.93", "Cu 0.89 2.36 -4.47", "Cu 2.14 -2.24 -1.90", "Cu 2.33 -0.24 -4.48", "O 1.04 3.62 -1.32", "Cu -3.68 -0.05 -4.48", "Cu -5.74 -0.43 -2.42", "O 0.48 -2.85 -2.43", "Cu -8.13 -0.03 -1.92", "Cu -2.20 -2.63 -4.47", "O -2.27 2.61 -2.42"]}, "run_times": ["the ground state of a slab in VASP, in PBEsol and then r²SCAN and then HSE06, with its answer to a field (98 atoms): 2,850 s on 16 vCPUs (AMD EPYC).", "a core hole of a slab in VASP, in PBEsol and then r²SCAN and then HSE06, 3 runs (98 atoms): 1,260 to 1,909 s each on 16 vCPUs (AMD EPYC, Intel Xeon)."]}